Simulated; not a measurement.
{"property": "adsorption energy", "adsorbate": "SiHCl3", "adsorbate_name": "trichlorosilane", "adsorbate_formula": "HCl3Si", "surface": "bare β-Ga₂O₃(010)", "series": ["Adsorption of the chlorosilanes on bare β-Ga₂O₃(010), changing the number of Cl", "Adsorption of SiHCl3 on bare oxides, changing the oxide", "Adsorption of SiHCl3 on β-Ga₂O₃(010), changing how the surface is ended"], "definition": "The energy of the slab with one adsorbate, less those of the relaxed clean slab and the free adsorbate, so that a negative one means binding. It has no zero-point, thermal or spin–orbit term.", "method": "Plane-wave PAW DFT, with a dipole correction and Gaussian smearing of 0.01 eV, extrapolated to none. r²SCAN+rVV10 relaxed the slabs at a cutoff of 570 eV with the Γ point. rev-vdW-DF2, RPBE-D3, HSE06-D3 and ωB97M-V are self-consistent single points on those structures, at 510 eV (570 for ωB97M-V). D3 is the dftd3 library's, with zero damping for RPBE and Becke–Johnson damping for HSE06. The free adsorbate is in a box, at Γ. The DFT code's cutoffs are the middle of a smooth edge, and its single points have its search for lower electronic states. The slab's runs have no spin, and that with the adsorbate was tested for a magnetic state.", "slab": "The slab was cut from the bulk crystal, with 6 planes, of which the lowest 2 are held. Its back is bare and relaxed. Its cell has 48 Ga and 72 O, and one adsorbate on one side, which is 0.73 per nm².", "search": "The learned potential PET-MAD with D3 and another learned potential proposed poses from 208 starts and 48 further moves. DFT took a few steps in 13 trials, and went on to relax 6. The search was for the whole molecule, and didn't look for its reactions, whose products may lie much lower. Starts were put in contact, so a barrier may lie between the gas and a structure here.", "known_errors": "Against 25 measured energies of small molecules on bare MgO, TiO₂ and ZnO, r²SCAN+rVV10 passed our check. It missed them by 0.12 eV on average (20% of their mean), always binding too strongly, and changes between like cases by 0.08 eV (23%). The other methods' errors in the energies were 9% in rev-vdW-DF2, 17% in RPBE-D3, 24% in HSE06-D3 and 19% in ωB97M-V. None of those adsorbates had Cl or Si, so this case counts as unchecked. In 76 adsorptions of molecules on silicon and, less often, its oxide and nitride, mostly weak ones, the mean differences from our values corrected to CCSD(T) were 8% (0.05 eV) for r²SCAN+rVV10, 10% for rev-vdW-DF2, 12% for ωB97M-V, 15% for RPBE-D3 and 17% for HSE06-D3. In 70 random cases, two searches that were at least as thorough as this one differed by over 0.05 eV in five (by up to 1.2 eV, or about 50%), and in a sixth only one of them found a minimum with the molecule whole. So a lower structure is missed in a few per cent or more. In 25 cases, 1.3 to 2 times the area moved the energy by 0.02 eV on average (1%), and 0.19 at most. In 27 cases on nine crystalline faces, a slab half as thick again moved it by 0.01 eV on average (1%) and 0.08 at most, but on rutile TiO₂(110) the thickness moved it by up to 0.3 eV (12%).", "notes": ["The energies here count from a higher, metastable form."], "adsorption_energy_eV": {"r²SCAN+rVV10": -2.04, "rev-vdW-DF2": -1.61, "RPBE-D3": -1.34, "HSE06-D3": -2.2, "ωB97M-V": -2.03}, "agreement": "The 5 functionals agree on the sign. They span 0.86 eV, or 42% of r²SCAN+rVV10's value.", "lower_product_from_another_start": {"about": "So in r²SCAN+rVV10 the whole adsorbate is at best metastable. The barrier to this wasn't calculated and may be high, and other products may lie lower.", "binding": "It is split into Cl2HSi (bonded to the surface's Ga and O) and Cl (bonded to the surface's Ga). Within the adsorbate 1 Si–Cl bond opened. Within the slab 1 Ga–O bond opened.", "energy_from_the_same_zero_eV": {"r²SCAN+rVV10": -3.36, "rev-vdW-DF2": -2.89, "RPBE-D3": -2.66, "HSE06-D3": -3.45, "ωB97M-V": -3.42}}, "log10_of_the_desorption_rate_per_s": {"about": "Only an estimate, which takes the binding energy for the barrier. Its prefactor of 1e16 per second is assumed, and could be off by two or three powers of ten. Each 0.1 eV of error in the energy is about another, and r²SCAN+rVV10 mostly binds too strongly, so the true rate is probably higher, and may lie outside the range. A reaction may come first.", "150 °C": {"r²SCAN+rVV10": -8, "range_over_the_functionals": [-10, 0]}, "300 °C": {"r²SCAN+rVV10": -2, "range_over_the_functionals": [-3, 4]}}, "in_r²SCAN+rVV10": {"geometry": {"about": "A bond here is a distance within 0.4 Å of the sum of two covalent radii, or 0.3 Å with H.", "binding": "Its Si is bonded to 2 O of the surface; 1 of its Cl is bonded to 1 Ga of the surface; its H is bonded to 1 Ga of the surface.", "bonds_to_the_surface": {"adsorbate Si (which had bonds to 3 Cl and 1 H) to surface O (which had bonds to 2 Ga)": {"ang": [1.79, 1.84], "bond_index_ICOBI": [0.52, 0.46]}, "adsorbate Cl (which had bonds to 1 Si) to surface Ga (which had bonds to 4 O)": {"ang": [2.3], "bond_index_ICOBI": [0.59]}, "adsorbate H (which had bonds to 1 Si) to surface Ga (which had bonds to 4 O)": {"ang": [1.74], "bond_index_ICOBI": [0.34]}}, "height_of_its_lowest_Si_over_the_outermost_O_ang": 1.26, "its_most_changed_bonds_free_and_adsorbed_ang": {"Si–Cl": [[2.03, 2.309], [2.03, 2.135], [2.03, 2.13]], "Si–H": [[1.466, 1.61]]}, "largest_move_in_the_slab_but_for_H_ang": {"O": 0.26}, "shortest_distance_to_its_periodic_images_ang": 8.47}, "parts_of_the_energy_eV": {"straining_the_slab": 1.38, "straining_the_adsorbate": 2.95, "joining_the_two_in_those_shapes": -6.37}, "rVV10's_term_within_the_whole_eV": -0.46, "bader_charges_e": {"net_on_the_adsorbate's_atoms": 0.28, "at_its_closest_bonds_before_and_after": {"adsorbate Cl (which had bonds to 1 Si)": [-0.77, -0.65], "adsorbate Si (which had bonds to 3 Cl and 1 H)": [2.97, 3.08], "surface O (which had bonds to 2 Ga)": [-1.23, -1.44], "adsorbate H (which had bonds to 1 Si)": [-0.66, -0.64]}}, "dipole_of_the_free_adsorbate_debye": 0.76, "shift_of_the_vacuum_level_on_adsorption_eV": 0.76, "vibrations": {"about": "Harmonic and unscaled. The slab is fixed but for atoms bonded to the adsorbate (unless 6.5 or more times as heavy as their partner), so some modes are partly the slab's. The zero-point change is with all of it fixed. The adsorbed list has only modes with over 12% of their kinetic energy on the adsorbate, so it may lack the Si–O stretching against the surface, in which mostly the slab's lighter atom moves. Modes against the surface are rough, and those under 100 cm⁻¹ aren't listed.", "free_per_cm": [2303, 805, 803, 595, 593, 489, 250, 173, 173], "adsorbed_per_cm": [1638, 1470, 899, 575, 510, 488, 475, 450, 384, 331, 293, 281, 256, 214, 209, 165, 154, 123], "change_of_zero_point_energy_on_adsorption_eV": 0.05}, "other_relaxed_structures": [{"binding": "Its Si is bonded to 2 O of the surface; 1 of its Cl is bonded to 1 Ga of the surface; its H is bonded to 1 Ga of the surface. Within the slab 1 Ga–O bond formed.", "closest_bonds": ["adsorbate Si (which had bonds to 3 Cl and 1 H) to surface O (which had bonds to 2 Ga), 1.80 Å", "adsorbate Si (which had bonds to 3 Cl and 1 H) to surface O (which had bonds to 2 Ga), 1.80 Å"], "energy_from_the_same_zero_eV": -2.01}, {"binding": "Its Si is bonded to 1 O of the surface; 2 of its Cl are each bonded to 1 Ga of the surface. Within the slab 1 Ga–O bond formed.", "closest_bonds": ["adsorbate Si (which had bonds to 3 Cl and 1 H) to surface O (which had bonds to 2 Ga), 1.66 Å", "adsorbate Cl (which had bonds to 1 Si) to surface Ga (which had bonds to 4 O), 2.28 Å"], "energy_from_the_same_zero_eV": -1.91}], "structure": {"about": "In Å, from the slab's nearest atom, with z along the outward normal.", "cell_ang": [[11.595, 0.0, 0.0], [-2.913, 11.854, 0.0], [0.0, 0.0, 29.0]], "adsorbate": ["Si -1.39 -1.63 1.56", "H -1.31 -0.07 1.14", "Cl 0.14 -1.33 3.02", "Cl -1.53 -3.88 2.05", "Cl -3.00 -1.07 2.84"], "nearest_atoms_of_the_slab": ["Ga 0.00 0.00 0.00", "O -2.56 -2.03 0.26", "O -0.06 -1.89 0.31", "Ga -2.66 -3.95 0.05", "O -1.22 0.06 -1.45", "O 0.20 1.87 0.20", "O -2.96 2.10 0.32", "Ga -2.73 -0.95 -1.24", "Ga -1.37 2.70 -0.01", "O -2.84 -5.85 0.17", "Ga 0.10 -2.99 -1.17", "O 0.36 -6.15 0.34", "O -1.40 -4.02 -1.36", "Ga -1.26 -6.65 -0.02", "O 1.45 0.07 -1.26", "O -5.56 -1.93 0.34", "O -4.27 0.08 -1.33"]}}, "orbital_levels_from_the_vacuum_eV": {"about": "A thin slab's edges differ from a thick crystal's, and may be those of either face. An empty level within 1.2 eV of the vacuum is left out.", "r²SCAN+rVV10": {"clean_slab_over_the_whole_zone": {"highest_filled": -6.41, "lowest_empty": -4.49}, "free_adsorbate": {"highest_filled": -8.33}, "with_the_adsorbate_on_the_mesh": {"highest_filled": -7.17, "lowest_empty": -5.17, "shares_of_those_on_the_adsorbate": [0.0, 0.01]}}, "HSE06": {"clean_slab_over_the_whole_zone": {"highest_filled": -7.19, "lowest_empty": -4.08}, "free_adsorbate": {"highest_filled": -9.01}, "with_the_adsorbate_on_the_mesh": {"highest_filled": -7.9, "lowest_empty": -4.8, "shares_of_those_on_the_adsorbate": [0.91, 0.01]}}}, "runs_below": "They are those on the slab with its adsorbate, and any that ran out of memory. The references' had like inputs, and are left out with their warnings. The first steps were stopped after six on purpose, which the DFT code can call a failure.", "run_times": ["relaxations with a learned potential, and not DFT (125 atoms): 23 s on one shared H100.", "search for poses with the learned potential PET-MAD-S 1.6.0 and D3 (125 atoms): 911 s on 16 vCPUs (AMD EPYC).", "r²SCAN+rVV10 first steps from several poses in the DFT code, 4 runs (125 atoms): 147 to 413 s each on 8 vCPUs (AMD EPYC, Intel Xeon).", "r²SCAN+rVV10 relaxation, 4 runs (125 atoms): 158 to 381 s each on 8 vCPUs (Intel Xeon).", "r²SCAN+rVV10 forces at displaced structures, for vibrations, in the DFT code (125 atoms): 5,346 s on 8 vCPUs (Intel Xeon).", "r²SCAN+rVV10 single point, 4 runs (125 atoms): 128 to 535 s each on 8 vCPUs (AMD EPYC, Intel Xeon).", "rev-vdW-DF2 and RPBE single points, 2 runs (125 atoms): 44 to 94 s each on 8 vCPUs (AMD EPYC, Intel Xeon).", "HSE06 single point, 2 runs (125 atoms): 392 to 513 s each on 8 vCPUs (AMD EPYC).", "run in the DFT code that needed more memory, 2 runs: 480 to 568 s each on 8 vCPUs (AMD EPYC).", "ωB97M-V single point, 2 runs (125 atoms): 583 to 1,891 s each on 16 vCPUs (AMD EPYC, Intel Xeon)."]}